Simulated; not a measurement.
{"material": "amorphous SiO₂/largely crystalline HfO₂ with an oxide layer of Dy, at 10.9×10¹⁴ cations/cm²", "family": "thinner and thicker dipole layers between amorphous silica and largely crystalline hafnia", "design": {"dopant": "Dy", "codopant": null, "share": 50, "cations": 12}, "added_cations_1e14_per_cm2": {"Dy": 10.88}, "method": "Learned potentials made this structure. NEP89 quenched the two films, and PET-MAD relaxed them, and then, with every mass set to 25 u, melted the middle of the stack at 5000 K, held it at 3200 K for 4.5 ps, cooled it to 1400 K in 9 ps and then to 100 K, and relaxed it. r²SCAN in our DFT code at 500 eV (PAW, Γ point, dipole correction) then relaxed it for up to 12 steps, towards 0.12 eV/Å. Atoms tagged 0 stayed where the potentials put them, and those tagged 2 moved as one body. The undoped stacks' and crystalline oxides' values were calculated beforehand in our DFT code, with the same PAW files. A threshold shift is the vacuum step of a blank, which is the same stack with a layer of HfO₂, less this stack's. The learned potential is poor for open 4f shells, so it melted Y in place of Dy, and only the DFT relaxation tells the two apart. There Dy is trivalent, with its 4f electrons held in the core, so their levels are left out of the gap. The blank's layer has as many cations as this one. What HSE06 adds to the blank is taken from a blank with eight. No cell was tested for whether bonds still join the silica to the hafnia.", "check_against_measurements": "At this dose the method failed its check. With La, Al and Y, mean shifts from the blank were 0.37 V off, where predicting no shift gives 0.29, though the three came out in the measured order. From the stack with no layer, which wasn't the check's zero, they were 0.20 V off. The measured values were interpolated or scaled from other doses, and the other elements and quantities are unchecked at this one. Measured with Dy alone, in other stacks: about −0.25 V from a 1 nm cap, of which an unknown share reached the interface (Van Elshocht et al., Journal of Vacuum Science and Technology B 27, 209, 2009).", "limits": "There is no silicon channel, gate metal or fixed charge, and the layer was put at the interface by hand. The potentials have no explicit long-range electrostatics. PET-MAD's energies favour large dipoles more than r²SCAN's do, so it probably exaggerates differences between layers. The slab's free faces can set its gap. The melt's height is fixed by an assumed volume for each oxide, which the added thickness mostly repeats.", "note": "This is one small glass. Its step scatters from glass to glass by 0.6 to 1.2 V, depending on the layer, so only the mean of many is a prediction. A state's shares are as our DFT code divides it among the atoms, and another division would give other shares.", "caution": "Some of these results are doubtful; see the notes after them.", "zero_of_the_shifts": "The blank only adds HfO₂ to HfO₂, which should shift nothing, yet its vacuum step lies 0.41 ± 0.05 V from that of the stack with no layer, for an unknown cause. So the zero of these shifts is unsure by about that much, and those from the blank were mostly more negative than the measured ones.", "threshold_shift_of_all_cells_V": {"mean": -0.648, "standard_error": 0.07, "cells": 127, "mean_from_the_stack_with_no_layer": -0.243}, "r2SCAN": {"vacuum_step_hafnia_less_silica_eV": -2.258, "slab_gap_eV": 3.039, "highest_filled_state_shares": {"Si": 0.04, "O": 0.95, "Hf": 0.0, "Dy": 0.01}, "lowest_empty_state_shares": {"Si": 0.0, "O": 0.41, "Hf": 0.59, "Dy": 0.0}, "threshold_shift_V": 0.91, "largest_force_left_eV_per_angstrom": 0.113, "dopants": {"Dy": {"effective_coordination_number": 5.31, "oxygen_bond_angstrom": 2.265, "share_of_its_oxygens_on_Si": 0.5, "share_of_its_oxygens_on_Hf": 0.48}}, "Si_O_Si_bridges": 42, "oxygens_on_one_Si": 14, "O_O_bonds": 0}, "structure_from_the_learned_potentials": {"cell_angstrom": [10.5, 10.5, 30.0], "elements": "Si O Si Si Si O O O O Si O O Si O O O O O Si O O Si O O Si Si O Si O Si O O O O Si O O Si O Si O O O Si Si O Si Si Si O Si O O O Si O O O O O O O O Si O O O O O Si O O O Hf Hf Hf Hf Hf Hf O Hf O Hf O O O O O Hf Hf O O O O Hf O O O Hf O O O O O Hf O O O O Hf Hf Hf Hf O O O O O O O O Hf O Hf O O O Hf O O O O Hf O O O O Hf O Hf O O Hf O Dy Dy O O Dy O Dy O Dy O Dy O O O Dy O O O Dy O O Dy Dy O O Dy O Dy O O", "tags": "111101100011101111100011001001100010010001111001001111000110010000110111121221211111212122211222211112121211212212112211112112211122112222221222111111111111111111111111111111", "positions_angstrom": [[9.093, 8.621, 11.998], [6.95, 0.854, 11.573], [7.065, 10.217, 12.772], [2.186, 7.095, 9.305], [8.864, 7.868, 6.202], [9.27, 2.234, 11.999], [1.305, 5.765, 9.666], [5.533, 2.681, 6.539], [7.373, 4.471, 5.899], [2.384, 2.802, 8.755], [2.715, 9.816, 12.383], [9.537, 4.388, 10.164], [3.688, 5.186, 16.045], [10.433, 10.126, 8.43], [4.586, 10.217, 10.511], [8.678, 1.347, 9.576], [8.865, 8.02, 10.435], [3.05, 1.551, 9.527], [7.785, 7.558, 9.263], [9.747, 3.645, 5.25], [7.304, 3.575, 8.344], [9.928, 2.061, 5.631], [7.168, 5.264, 13.144], [0.23, 8.906, 11.828], [4.35, 5.27, 8.659], [6.373, 3.944, 7.05], [2.289, 7.941, 10.641], [0.784, 9.171, 7.418], [3.167, 4.187, 8.54], [9.041, 7.103, 14.832], [1.828, 7.509, 13.353], [6.188, 0.344, 5.521], [8.029, 0.079, 7.366], [1.421, 7.861, 8.104], [0.688, 4.462, 10.384], [2.064, 2.247, 7.292], [4.922, 0.519, 7.873], [5.568, 3.413, 10.801], [10.311, 8.581, 6.281], [8.949, 4.845, 6.032], [3.718, 6.763, 8.739], [3.772, 6.81, 16.032], [5.28, 4.728, 15.991], [8.499, 4.602, 8.888], [4.537, 0.897, 9.425], [1.906, 10.106, 6.735], [2.13, 1.106, 6.158], [8.074, 1.852, 10.999], [5.07, 1.144, 6.373], [5.334, 5.141, 7.391], [4.295, 9.542, 11.99], [4.505, 7.96, 12.095], [5.433, 2.208, 9.735], [7.76, 5.91, 9.429], [7.746, 10.481, 5.76], [3.649, 1.097, 5.575], [9.071, 6.394, 5.527], [5.191, 4.894, 10.068], [4.586, 3.35, 12.058], [9.815, 1.931, 7.26], [0.899, 1.515, 5.16], [5.322, 10.219, 13.105], [9.45, 4.824, 7.589], [9.256, 0.728, 8.198], [8.181, 7.773, 7.687], [7.981, 8.925, 5.32], [3.635, 1.587, 14.542], [7.225, 3.338, 11.03], [8.751, 1.072, 5.043], [1.743, 8.489, 12.084], [6.329, 7.916, 9.731], [1.09, 3.113, 9.617], [1.09, 5.798, 16.849], [6.958, 9.328, 24.528], [3.581, 9.605, 17.841], [8.708, 6.744, 23.429], [5.205, 1.492, 23.426], [3.492, 4.014, 21.046], [5.205, 6.741, 23.43], [3.602, 2.712, 19.505], [6.823, 2.696, 20.918], [6.87, 2.118, 19.056], [10.424, 8.035, 20.809], [3.907, 0.982, 17.042], [1.704, 0.123, 24.897], [8.734, 6.969, 21.241], [10.46, 5.335, 22.95], [1.573, 2.581, 17.036], [10.457, 9.331, 24.529], [1.705, 6.742, 23.433], [10.453, 0.084, 22.944], [1.649, 6.843, 21.328], [2.169, 9.263, 21.058], [3.454, 0.08, 22.942], [10.456, 4.078, 24.53], [6.957, 2.605, 23.138], [1.704, 2.929, 24.954], [5.201, 9.148, 16.804], [8.327, 1.91, 17.475], [0.299, 7.331, 19.004], [10.081, 2.272, 19.223], [8.707, 8.18, 24.956], [1.841, 1.911, 21.269], [5.205, 0.121, 24.899], [6.885, 6.057, 20.36], [10.457, 7.861, 23.138], [7.941, 10.334, 17.908], [9.441, 9.489, 19.91], [8.704, 0.121, 24.903], [3.443, 7.692, 20.652], [8.707, 1.493, 23.428], [3.456, 9.328, 24.527], [1.774, 5.934, 18.68], [1.706, 8.182, 24.957], [2.178, 0.369, 18.987], [4.521, 9.578, 19.782], [6.958, 0.078, 22.943], [3.455, 7.854, 23.141], [2.982, 7.703, 18.64], [6.265, 5.277, 18.594], [9.139, 7.511, 13.254], [3.275, 0.4, 20.797], [10.456, 2.612, 23.136], [2.182, 1.128, 15.792], [5.478, 4.203, 20.97], [6.957, 7.855, 23.139], [8.703, 5.37, 24.9], [1.611, 2.292, 18.964], [8.649, 1.822, 21.367], [1.219, 4.212, 19.939], [5.206, 2.929, 24.953], [3.452, 5.328, 22.947], [9.958, 3.337, 20.904], [5.195, 1.428, 21.337], [6.954, 5.329, 22.945], [3.455, 2.606, 23.139], [5.204, 5.37, 24.902], [3.455, 4.077, 24.53], [8.708, 2.929, 24.956], [1.703, 1.494, 23.425], [7.368, 0.353, 14.296], [5.206, 8.18, 24.953], [6.956, 4.077, 24.528], [1.706, 5.372, 24.909], [7.388, 4.476, 15.238], [6.128, 6.818, 11.613], [1.993, 9.604, 16.388], [1.056, 2.107, 14.387], [7.251, 9.714, 19.801], [5.29, 7.008, 21.303], [5.97, 7.054, 17.116], [3.33, 4.68, 17.57], [9.049, 4.412, 12.536], [9.721, 5.62, 14.719], [9.494, 1.167, 14.003], [8.886, 3.757, 16.996], [9.838, 0.89, 16.417], [2.721, 4.581, 14.881], [5.468, 0.542, 15.364], [6.933, 7.707, 19.133], [0.948, 4.341, 11.969], [7.608, 6.829, 15.642], [9.909, 9.452, 17.59], [8.256, 4.294, 20.61], [8.944, 3.207, 14.381], [2.749, 3.178, 13.193], [1.682, 7.464, 15.402], [8.859, 10.167, 12.529], [3.426, 5.643, 20.036], [5.207, 3.391, 17.923], [6.639, 2.276, 16.38], [0.207, 3.97, 15.793], [9.936, 8.141, 15.749], [7.197, 8.631, 12.307]]}, "structure_after_r2SCAN": {"cell_angstrom": [10.5, 10.5, 30.0], "elements": "Si O Si Si Si O O O O Si O O Si O O O O O Si O O Si O O Si Si O Si O Si O O O O Si O O Si O Si O O O Si Si O Si Si Si O Si O O O Si O O O O O O O O Si O O O O O Si O O O Hf Hf Hf Hf Hf Hf O Hf O Hf O O O O O Hf Hf O O O O Hf O O O Hf O O O O O Hf O O O O Hf Hf Hf Hf O O O O O O O O Hf O Hf O O O Hf O O O O Hf O O O O Hf O Hf O O Hf O Dy Dy O O Dy O Dy O Dy O Dy O O O Dy O O O Dy O O Dy Dy O O Dy O Dy O O", "tags": "111101100011101111100011001001100010010001111001001111000110010000110111121221211111212122211222211112121211212212112211112112211122112222221222111111111111111111111111111111", "positions_angstrom": [[9.055, 8.744, 11.836], [6.893, 0.983, 11.565], [7.02, 10.3, 12.716], [2.2, 7.114, 9.283], [8.864, 7.868, 6.202], [9.27, 2.327, 11.914], [1.317, 5.797, 9.669], [5.533, 2.681, 6.539], [7.373, 4.471, 5.899], [2.384, 2.802, 8.755], [2.662, 9.908, 12.316], [9.53, 4.412, 10.115], [3.511, 5.43, 15.774], [10.433, 10.126, 8.43], [4.602, 10.252, 10.502], [8.656, 1.344, 9.562], [8.797, 8.146, 10.312], [3.043, 1.556, 9.538], [7.717, 7.578, 9.216], [9.747, 3.645, 5.25], [7.304, 3.575, 8.344], [9.928, 2.061, 5.631], [7.035, 5.361, 12.993], [0.188, 9.058, 11.64], [4.35, 5.27, 8.659], [6.373, 3.944, 7.05], [2.31, 8.025, 10.572], [0.784, 9.171, 7.418], [3.167, 4.187, 8.54], [8.872, 7.284, 14.612], [1.669, 7.599, 13.196], [6.188, 0.344, 5.521], [8.029, 0.079, 7.366], [1.421, 7.861, 8.104], [0.663, 4.502, 10.355], [2.064, 2.247, 7.292], [4.922, 0.519, 7.873], [5.571, 3.455, 10.76], [10.311, 8.581, 6.281], [8.949, 4.845, 6.032], [3.718, 6.763, 8.739], [3.609, 7.051, 15.722], [5.102, 4.971, 15.74], [8.476, 4.63, 8.868], [4.538, 0.925, 9.41], [1.906, 10.106, 6.735], [2.13, 1.106, 6.158], [8.059, 1.907, 10.955], [5.07, 1.144, 6.373], [5.334, 5.141, 7.391], [4.254, 9.616, 11.98], [4.438, 8.039, 12.148], [5.419, 2.257, 9.686], [7.753, 5.936, 9.439], [7.746, 10.481, 5.76], [3.649, 1.097, 5.575], [9.071, 6.394, 5.527], [5.2, 4.936, 10.051], [4.561, 3.383, 11.986], [9.815, 1.931, 7.26], [0.899, 1.515, 5.16], [5.273, 10.326, 13.079], [9.45, 4.824, 7.589], [9.256, 0.728, 8.198], [8.181, 7.773, 7.687], [7.981, 8.925, 5.32], [3.621, 1.817, 14.379], [7.225, 3.402, 10.977], [8.751, 1.072, 5.043], [1.679, 8.606, 11.953], [6.248, 7.909, 9.65], [1.11, 3.138, 9.645], [0.921, 6.089, 16.524], [6.686, 9.686, 24.198], [3.443, 9.886, 17.583], [8.436, 7.102, 23.099], [4.933, 1.85, 23.096], [3.279, 4.349, 20.741], [4.933, 7.1, 23.1], [3.318, 3.032, 19.237], [6.579, 3.021, 20.597], [6.644, 2.364, 18.773], [10.146, 8.35, 20.469], [3.895, 1.306, 16.912], [1.432, 0.481, 24.567], [8.468, 7.291, 20.923], [10.188, 5.694, 22.619], [1.467, 2.888, 16.797], [10.185, 9.689, 24.198], [1.433, 7.1, 23.103], [10.181, 0.443, 22.614], [1.375, 7.192, 21.011], [1.928, 9.604, 20.729], [3.182, 0.438, 22.612], [10.185, 4.437, 24.2], [6.685, 2.963, 22.808], [1.432, 3.287, 24.624], [5.038, 9.379, 16.567], [8.206, 2.201, 17.271], [0.049, 7.66, 18.665], [9.802, 2.546, 18.947], [8.436, 8.538, 24.626], [1.548, 2.193, 20.961], [4.933, 0.479, 24.569], [6.621, 6.342, 20.032], [10.185, 8.219, 22.808], [7.616, 10.597, 17.546], [9.117, 9.781, 19.583], [8.432, 0.48, 24.573], [3.188, 8.021, 20.34], [8.435, 1.851, 23.098], [3.185, 9.686, 24.197], [1.541, 6.23, 18.364], [1.434, 8.54, 24.627], [1.992, 0.683, 18.652], [4.322, 9.879, 19.532], [6.686, 0.436, 22.613], [3.183, 8.213, 22.811], [2.739, 8.024, 18.326], [6.049, 5.493, 18.3], [9.08, 7.584, 13.025], [3.036, 0.74, 20.473], [10.184, 2.971, 22.805], [2.165, 1.417, 15.6], [5.237, 4.546, 20.683], [6.685, 8.213, 22.809], [8.431, 5.729, 24.57], [1.331, 2.568, 18.692], [8.388, 2.177, 21.061], [0.909, 4.535, 19.597], [4.934, 3.287, 24.622], [3.18, 5.686, 22.617], [9.704, 3.683, 20.592], [4.926, 1.793, 21.02], [6.682, 5.687, 22.614], [3.183, 2.964, 22.809], [4.932, 5.728, 24.572], [3.183, 4.435, 24.2], [8.436, 3.288, 24.626], [1.431, 1.852, 23.095], [7.362, 0.406, 14.239], [4.934, 8.538, 24.623], [6.684, 4.435, 24.198], [1.434, 5.73, 24.579], [7.28, 4.66, 15.089], [6.048, 6.899, 11.567], [1.967, 9.912, 16.067], [0.986, 2.263, 14.202], [6.902, 10.0, 19.431], [5.03, 7.335, 20.982], [5.737, 7.249, 16.795], [3.146, 5.004, 17.318], [8.925, 4.53, 12.402], [9.435, 5.759, 14.56], [9.448, 1.298, 13.881], [8.82, 4.008, 16.786], [9.701, 1.122, 16.292], [2.57, 4.73, 14.657], [5.453, 0.764, 15.235], [6.663, 7.972, 18.792], [0.866, 4.43, 11.946], [7.42, 7.09, 15.395], [9.558, 9.657, 17.316], [8.003, 4.619, 20.291], [8.83, 3.328, 14.232], [2.669, 3.329, 13.0], [1.556, 7.81, 15.217], [8.806, 10.26, 12.421], [3.153, 5.975, 19.75], [4.954, 3.562, 17.593], [6.534, 2.599, 16.126], [0.116, 4.191, 15.501], [9.768, 8.361, 15.482], [7.114, 8.742, 12.204]]}, "notes_on_the_results": {"known_limit": "Where our DFT code holds a lanthanide's 4f shell in the core, it uses pslibrary's PAW files with an added f projector. That projector was set by agreement with VASP, so a repeat in VASP isn't wholly independent. "}, "run_times": ["melt and quench of 2 cells with the learned potential PET-MAD, 64 runs (174 atoms): 2,479 to 5,408 s each on 4 vCPUs (AMD EPYC, Intel Xeon).", "r²SCAN relaxation in our DFT code, 127 runs (174 atoms): 151 to 1,354 s each on 16 vCPUs (AMD EPYC, Intel Xeon).", "HSE06 single point in our DFT code, 4 runs (174 atoms): 646 to 1,273 s each on 16 vCPUs (AMD EPYC, Intel Xeon)."]}